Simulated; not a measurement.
{"series": "A molecule breaks one of a surface atom's bonds (the etchant: NH₃; the proton's relay: none; the atom's end groups: Br; the atom's bonds to the solid: 3; the kind of bond: an end group's)", "what_changes": "the surface and its site", "about": "These values are gathered from the members' own records, and the series may have further members that aren't given here. A pair of members is compared in the methods that have both. The methods disagree on it if two put it in opposite orders, each by more than any stated margin, and it's otherwise too close to tell if one is within that margin. Signs are counted likewise. A percentage is null where the mean size is within the margin. Agreement between methods doesn't show that they're right.", "quantities": [{"quantity": "the barrier from the lowest earlier minimum on the surface to the saddle, in eV", "methods_and_checks": ["Plane-wave PAW DFT on slabs in VASP 6.6.1, with no zero-point terms. A learned potential proposed the structures, r²SCAN+rVV10 converged them, and any other method is a single point on those. Where 17 saddles from the same search were set against experiments, mostly for small molecules on silicon and metals, r²SCAN+rVV10's energy from the gas was off by 0.38 eV on average (70% of their mean size), and too low in 16. Against seven measured activation energies of eliminations from silanes, halodisilanes and germanes in the gas, r²SCAN+rVV10 with zero-point terms was off by 0.18 eV on average (8%), and missed our mark on the changes between like reactions (0.28 eV off, or about 100% of their mean size). On those molecules ωB97M-V (7%) and CCSD(T) (5%) met our marks. The highest step of one atom's removal didn't predict the measured activation energies of eight whole etches of Si and SiO₂, and missed our mark. Three of those, all by halogens or their atoms, had a stage for which no path to a stable product was found, and the other five were off by 0.8 eV on average (about 80%). These checks, and any counts of repeated searches, are from calculations in our DFT code, another code. The quickest 26 of 28 steps that were searched afresh in both codes had the same sort of outcome, though in one a search found only a part of the path. Their r²SCAN+rVV10 barriers and other energies differed by a mean 0.018 eV (under 2%), and by at most 0.05 eV but for two reaction energies (0.13 and 0.28 eV), whose searches probably found different products. The other 2 weren't compared. RPBE has no dispersion term, so can put a state that dispersion binds, as it does a large adsorbed molecule, far too high. The methods' agreement is therefore also counted without it. A value “on a cluster” is a hybrid's on the slab, corrected to the named method on a cluster that is cut from it, and so isn't independent of that hybrid's."], "members": [{"member": "Ge(100)-(2×1), with one Br on each dimer atom; site 1; (*Ge)₂(*GeBr)GeBr; bond to Br", "note": "The path rises with no saddle."}, {"member": "Si(100)-(2×1), with one Br on each dimer atom; site 1; (*Si)₂(*SiBr)SiBr; bond to Br", "r²SCAN+rVV10": 0.44, "HSE06-D3(BJ)": 0.53, "rev-vdW-DF2": 0.42, "RPBE": 0.85, "ωB97M-V on a cluster": 0.65}, {"member": "Si(111), with one Br on each top Si atom; site 1; (*Si)₃SiBr; bond to Br", "r²SCAN+rVV10": 1.49, "CCSD(T) on a cluster": 1.55, "HSE06-D3(BJ)": 1.45, "rev-vdW-DF2": 1.4, "RPBE": 2.12, "ωB97M-V on a cluster": 1.47}], "agreement": {"margin": 0.03, "all methods but RPBE and ωB97M-V on a cluster and CCSD(T) on a cluster": {"on_each_member's_sign": {"agree": 2, "disagree": 0}, "on_each_pair's_order": {"agree": 1, "disagree": 0}}, "all methods": {"on_each_member's_sign": {"agree": 2, "disagree": 0}, "on_each_pair's_order": {"agree": 1, "disagree": 0}}, "HSE06-D3(BJ) against r²SCAN+rVV10": {"on_each_member's_sign": {"agree": 2, "disagree": 0}, "on_each_pair's_order": {"agree": 1, "disagree": 0}, "mean_difference": 0.025, "mean_absolute_difference_as_percent_of_the_mean_size": 6.7, "mean_absolute_difference_in_changes_between_members_as_percent_of_their_mean_size": 12.4}, "rev-vdW-DF2 against r²SCAN+rVV10": {"on_each_member's_sign": {"agree": 2, "disagree": 0}, "on_each_pair's_order": {"agree": 1, "disagree": 0}, "mean_difference": -0.055, "mean_absolute_difference_as_percent_of_the_mean_size": 5.7, "mean_absolute_difference_in_changes_between_members_as_percent_of_their_mean_size": 6.7}, "RPBE against r²SCAN+rVV10": {"on_each_member's_sign": {"agree": 2, "disagree": 0}, "on_each_pair's_order": {"agree": 1, "disagree": 0}, "mean_difference": 0.52, "mean_absolute_difference_as_percent_of_the_mean_size": 53.9, "mean_absolute_difference_in_changes_between_members_as_percent_of_their_mean_size": 21.0}, "ωB97M-V on a cluster against r²SCAN+rVV10": {"on_each_member's_sign": {"agree": 2, "disagree": 0}, "on_each_pair's_order": {"agree": 1, "disagree": 0}, "mean_difference": 0.095, "mean_absolute_difference_as_percent_of_the_mean_size": 11.9, "mean_absolute_difference_in_changes_between_members_as_percent_of_their_mean_size": 21.9}}}, {"quantity": "the largest rise on the whole way from the reactants to the products, any desorption included, in eV", "methods_and_checks": ["Plane-wave PAW DFT on slabs in VASP 6.6.1, with no zero-point terms. A learned potential proposed the structures, r²SCAN+rVV10 converged them, and any other method is a single point on those. Where 17 saddles from the same search were set against experiments, mostly for small molecules on silicon and metals, r²SCAN+rVV10's energy from the gas was off by 0.38 eV on average (70% of their mean size), and too low in 16. Against seven measured activation energies of eliminations from silanes, halodisilanes and germanes in the gas, r²SCAN+rVV10 with zero-point terms was off by 0.18 eV on average (8%), and missed our mark on the changes between like reactions (0.28 eV off, or about 100% of their mean size). On those molecules ωB97M-V (7%) and CCSD(T) (5%) met our marks. The highest step of one atom's removal didn't predict the measured activation energies of eight whole etches of Si and SiO₂, and missed our mark. Three of those, all by halogens or their atoms, had a stage for which no path to a stable product was found, and the other five were off by 0.8 eV on average (about 80%). These checks, and any counts of repeated searches, are from calculations in our DFT code, another code. The quickest 26 of 28 steps that were searched afresh in both codes had the same sort of outcome, though in one a search found only a part of the path. Their r²SCAN+rVV10 barriers and other energies differed by a mean 0.018 eV (under 2%), and by at most 0.05 eV but for two reaction energies (0.13 and 0.28 eV), whose searches probably found different products. The other 2 weren't compared. RPBE has no dispersion term, so can put a state that dispersion binds, as it does a large adsorbed molecule, far too high. The methods' agreement is therefore also counted without it. A value “on a cluster” is a hybrid's on the slab, corrected to the named method on a cluster that is cut from it, and so isn't independent of that hybrid's."], "members": [{"member": "Ge(100)-(2×1), with one Br on each dimer atom; site 1; (*Ge)₂(*GeBr)GeBr; bond to Br", "note": "No saddle was found. Its own record lists a doubt. Its path starts with one bond already parted, for which no saddle was located.", "r²SCAN+rVV10": 0.98, "CCSD(T) on a cluster": 0.89, "HSE06-D3(BJ)": 1.1, "rev-vdW-DF2": 1.03, "RPBE": 0.75, "ωB97M-V on a cluster": 1.0}, {"member": "Si(100)-(2×1), with one Br on each dimer atom; site 1; (*Si)₂(*SiBr)SiBr; bond to Br", "r²SCAN+rVV10": 0.59, "HSE06-D3(BJ)": 0.68, "rev-vdW-DF2": 0.59, "RPBE": 0.92, "ωB97M-V on a cluster": 0.65}, {"member": "Si(111), with one Br on each top Si atom; site 1; (*Si)₃SiBr; bond to Br", "r²SCAN+rVV10": 1.49, "CCSD(T) on a cluster": 1.55, "HSE06-D3(BJ)": 1.45, "rev-vdW-DF2": 1.4, "RPBE": 2.16, "ωB97M-V on a cluster": 1.47}], "agreement": {"margin": 0.03, "all methods but CCSD(T) on a cluster and RPBE and ωB97M-V on a cluster": {"on_each_member's_sign": {"agree": 3, "disagree": 0}, "on_each_pair's_order": {"agree": 3, "disagree": 0}}, "all methods": {"on_each_member's_sign": {"agree": 3, "disagree": 0}, "on_each_pair's_order": {"agree": 2, "disagree": 1}}, "HSE06-D3(BJ) against r²SCAN+rVV10": {"on_each_member's_sign": {"agree": 3, "disagree": 0}, "on_each_pair's_order": {"agree": 3, "disagree": 0}, "mean_difference": 0.0567, "mean_absolute_difference_as_percent_of_the_mean_size": 8.2, "mean_absolute_difference_in_changes_between_members_as_percent_of_their_mean_size": 17.8}, "rev-vdW-DF2 against r²SCAN+rVV10": {"on_each_member's_sign": {"agree": 3, "disagree": 0}, "on_each_pair's_order": {"agree": 3, "disagree": 0}, "mean_difference": -0.0133, "mean_absolute_difference_as_percent_of_the_mean_size": 4.6, "mean_absolute_difference_in_changes_between_members_as_percent_of_their_mean_size": 15.6}, "RPBE against r²SCAN+rVV10": {"on_each_member's_sign": {"agree": 3, "disagree": 0}, "on_each_pair's_order": {"agree": 2, "disagree": 1}, "mean_difference": 0.257, "mean_absolute_difference_as_percent_of_the_mean_size": 40.2, "mean_absolute_difference_in_changes_between_members_as_percent_of_their_mean_size": 100.0}, "ωB97M-V on a cluster against r²SCAN+rVV10": {"on_each_member's_sign": {"agree": 3, "disagree": 0}, "on_each_pair's_order": {"agree": 3, "disagree": 0}, "mean_difference": 0.02, "mean_absolute_difference_as_percent_of_the_mean_size": 3.3, "mean_absolute_difference_in_changes_between_members_as_percent_of_their_mean_size": 8.9}, "CCSD(T) on a cluster against r²SCAN+rVV10": {"on_each_member's_sign": {"agree": 2, "disagree": 0}, "on_each_pair's_order": {"agree": 1, "disagree": 0}, "mean_difference": -0.015, "mean_absolute_difference_as_percent_of_the_mean_size": 6.1, "mean_absolute_difference_in_changes_between_members_as_percent_of_their_mean_size": 29.4}}}, {"quantity": "the saddle's energy from the gas, in eV", "methods_and_checks": ["Plane-wave PAW DFT on slabs in VASP 6.6.1, with no zero-point terms. A learned potential proposed the structures, r²SCAN+rVV10 converged them, and any other method is a single point on those. Where 17 saddles from the same search were set against experiments, mostly for small molecules on silicon and metals, r²SCAN+rVV10's energy from the gas was off by 0.38 eV on average (70% of their mean size), and too low in 16. Against seven measured activation energies of eliminations from silanes, halodisilanes and germanes in the gas, r²SCAN+rVV10 with zero-point terms was off by 0.18 eV on average (8%), and missed our mark on the changes between like reactions (0.28 eV off, or about 100% of their mean size). On those molecules ωB97M-V (7%) and CCSD(T) (5%) met our marks. The highest step of one atom's removal didn't predict the measured activation energies of eight whole etches of Si and SiO₂, and missed our mark. Three of those, all by halogens or their atoms, had a stage for which no path to a stable product was found, and the other five were off by 0.8 eV on average (about 80%). These checks, and any counts of repeated searches, are from calculations in our DFT code, another code. The quickest 26 of 28 steps that were searched afresh in both codes had the same sort of outcome, though in one a search found only a part of the path. Their r²SCAN+rVV10 barriers and other energies differed by a mean 0.018 eV (under 2%), and by at most 0.05 eV but for two reaction energies (0.13 and 0.28 eV), whose searches probably found different products. The other 2 weren't compared. RPBE has no dispersion term, so can put a state that dispersion binds, as it does a large adsorbed molecule, far too high. The methods' agreement is therefore also counted without it. A value “on a cluster” is a hybrid's on the slab, corrected to the named method on a cluster that is cut from it, and so isn't independent of that hybrid's."], "members": [{"member": "Ge(100)-(2×1), with one Br on each dimer atom; site 1; (*Ge)₂(*GeBr)GeBr; bond to Br", "note": "The path rises with no saddle."}, {"member": "Si(100)-(2×1), with one Br on each dimer atom; site 1; (*Si)₂(*SiBr)SiBr; bond to Br", "r²SCAN+rVV10": 0.24, "HSE06-D3(BJ)": 0.36, "rev-vdW-DF2": 0.25, "RPBE": 0.92, "ωB97M-V on a cluster": 0.49}, {"member": "Si(111), with one Br on each top Si atom; site 1; (*Si)₃SiBr; bond to Br", "r²SCAN+rVV10": 1.33, "CCSD(T) on a cluster": 1.41, "HSE06-D3(BJ)": 1.3, "rev-vdW-DF2": 1.25, "RPBE": 2.16, "ωB97M-V on a cluster": 1.32}], "agreement": {"margin": 0.03, "all methods but RPBE and ωB97M-V on a cluster and CCSD(T) on a cluster": {"on_each_member's_sign": {"agree": 2, "disagree": 0}, "on_each_pair's_order": {"agree": 1, "disagree": 0}}, "all methods": {"on_each_member's_sign": {"agree": 2, "disagree": 0}, "on_each_pair's_order": {"agree": 1, "disagree": 0}}, "HSE06-D3(BJ) against r²SCAN+rVV10": {"on_each_member's_sign": {"agree": 2, "disagree": 0}, "on_each_pair's_order": {"agree": 1, "disagree": 0}, "mean_difference": 0.045, "mean_absolute_difference_as_percent_of_the_mean_size": 9.6, "mean_absolute_difference_in_changes_between_members_as_percent_of_their_mean_size": 13.8}, "rev-vdW-DF2 against r²SCAN+rVV10": {"on_each_member's_sign": {"agree": 2, "disagree": 0}, "on_each_pair's_order": {"agree": 1, "disagree": 0}, "mean_difference": -0.035, "mean_absolute_difference_as_percent_of_the_mean_size": 5.7, "mean_absolute_difference_in_changes_between_members_as_percent_of_their_mean_size": 8.3}, "RPBE against r²SCAN+rVV10": {"on_each_member's_sign": {"agree": 2, "disagree": 0}, "on_each_pair's_order": {"agree": 1, "disagree": 0}, "mean_difference": 0.755, "mean_absolute_difference_as_percent_of_the_mean_size": 96.2, "mean_absolute_difference_in_changes_between_members_as_percent_of_their_mean_size": 13.8}, "ωB97M-V on a cluster against r²SCAN+rVV10": {"on_each_member's_sign": {"agree": 2, "disagree": 0}, "on_each_pair's_order": {"agree": 1, "disagree": 0}, "mean_difference": 0.12, "mean_absolute_difference_as_percent_of_the_mean_size": 16.6, "mean_absolute_difference_in_changes_between_members_as_percent_of_their_mean_size": 23.9}}}, {"quantity": "the adsorption energy, in eV", "methods_and_checks": ["Plane-wave PAW DFT on slabs in VASP 6.6.1, with no zero-point terms. A learned potential proposed the structures, r²SCAN+rVV10 converged them, and any other method is a single point on those. Where 17 saddles from the same search were set against experiments, mostly for small molecules on silicon and metals, r²SCAN+rVV10's energy from the gas was off by 0.38 eV on average (70% of their mean size), and too low in 16. Against seven measured activation energies of eliminations from silanes, halodisilanes and germanes in the gas, r²SCAN+rVV10 with zero-point terms was off by 0.18 eV on average (8%), and missed our mark on the changes between like reactions (0.28 eV off, or about 100% of their mean size). On those molecules ωB97M-V (7%) and CCSD(T) (5%) met our marks. The highest step of one atom's removal didn't predict the measured activation energies of eight whole etches of Si and SiO₂, and missed our mark. Three of those, all by halogens or their atoms, had a stage for which no path to a stable product was found, and the other five were off by 0.8 eV on average (about 80%). These checks, and any counts of repeated searches, are from calculations in our DFT code, another code. The quickest 26 of 28 steps that were searched afresh in both codes had the same sort of outcome, though in one a search found only a part of the path. Their r²SCAN+rVV10 barriers and other energies differed by a mean 0.018 eV (under 2%), and by at most 0.05 eV but for two reaction energies (0.13 and 0.28 eV), whose searches probably found different products. The other 2 weren't compared. RPBE has no dispersion term, so can put a state that dispersion binds, as it does a large adsorbed molecule, far too high. The methods' agreement is therefore also counted without it. A value “on a cluster” is a hybrid's on the slab, corrected to the named method on a cluster that is cut from it, and so isn't independent of that hybrid's."], "members": [{"member": "Ge(100)-(2×1), with one Br on each dimer atom; site 1; (*Ge)₂(*GeBr)GeBr; bond to Br", "note": "Its own record lists a doubt. Its path starts with one bond already parted, for which no saddle was located.", "r²SCAN+rVV10": -0.2, "CCSD(T) on a cluster": -0.12, "HSE06-D3(BJ)": -0.22, "rev-vdW-DF2": -0.25, "RPBE": 0.66, "ωB97M-V on a cluster": -0.19}, {"member": "Si(100)-(2×1), with one Br on each dimer atom; site 1; (*Si)₂(*SiBr)SiBr; bond to Br", "r²SCAN+rVV10": -0.2, "HSE06-D3(BJ)": -0.17, "rev-vdW-DF2": -0.17, "RPBE": 0.06, "ωB97M-V on a cluster": -0.17}, {"member": "Si(111), with one Br on each top Si atom; site 1; (*Si)₃SiBr; bond to Br", "r²SCAN+rVV10": -0.15, "CCSD(T) on a cluster": -0.15, "HSE06-D3(BJ)": -0.15, "rev-vdW-DF2": -0.15, "RPBE": 0.03, "ωB97M-V on a cluster": -0.15}], "agreement": {"margin": 0.03, "all methods but CCSD(T) on a cluster and RPBE and ωB97M-V on a cluster": {"on_each_member's_sign": {"agree": 3, "disagree": 0}, "on_each_pair's_order": {"agree": 1, "disagree": 0, "too_close_to_tell": 2}}, "all methods": {"on_each_member's_sign": {"agree": 0, "disagree": 2, "too_close_to_tell": 1}, "on_each_pair's_order": {"agree": 0, "disagree": 2, "too_close_to_tell": 1}}, "HSE06-D3(BJ) against r²SCAN+rVV10": {"on_each_member's_sign": {"agree": 3, "disagree": 0}, "on_each_pair's_order": {"agree": 1, "disagree": 0, "too_close_to_tell": 2}, "mean_difference": 0.00333, "mean_absolute_difference_as_percent_of_the_mean_size": 9.1, "mean_absolute_difference_in_changes_between_members_as_percent_of_their_mean_size": 100.0}, "rev-vdW-DF2 against r²SCAN+rVV10": {"on_each_member's_sign": {"agree": 3, "disagree": 0}, "on_each_pair's_order": {"agree": 1, "disagree": 0, "too_close_to_tell": 2}, "mean_difference": -0.00667, "mean_absolute_difference_as_percent_of_the_mean_size": 14.5, "mean_absolute_difference_in_changes_between_members_as_percent_of_their_mean_size": 160.0}, "RPBE against r²SCAN+rVV10": {"on_each_member's_sign": {"agree": 0, "disagree": 2, "too_close_to_tell": 1}, "on_each_pair's_order": {"agree": 0, "disagree": 1, "too_close_to_tell": 2}, "mean_difference": 0.433, "mean_absolute_difference_as_percent_of_the_mean_size": 236.4, "mean_absolute_difference_in_changes_between_members_as_percent_of_their_mean_size": 1360.0}, "ωB97M-V on a cluster against r²SCAN+rVV10": {"on_each_member's_sign": {"agree": 3, "disagree": 0}, "on_each_pair's_order": {"agree": 1, "disagree": 0, "too_close_to_tell": 2}, "mean_difference": 0.0133, "mean_absolute_difference_as_percent_of_the_mean_size": 7.3, "mean_absolute_difference_in_changes_between_members_as_percent_of_their_mean_size": 60.0}, "CCSD(T) on a cluster against r²SCAN+rVV10": {"on_each_member's_sign": {"agree": 2, "disagree": 0}, "on_each_pair's_order": {"agree": 0, "disagree": 0, "too_close_to_tell": 1}, "mean_difference": 0.04, "mean_absolute_difference_as_percent_of_the_mean_size": 22.9, "mean_absolute_difference_in_changes_between_members_as_percent_of_their_mean_size": 160.0}}}, {"quantity": "the reaction energy, in eV", "methods_and_checks": ["Plane-wave PAW DFT on slabs in VASP 6.6.1, with no zero-point terms. A learned potential proposed the structures, r²SCAN+rVV10 converged them, and any other method is a single point on those. Where 17 saddles from the same search were set against experiments, mostly for small molecules on silicon and metals, r²SCAN+rVV10's energy from the gas was off by 0.38 eV on average (70% of their mean size), and too low in 16. Against seven measured activation energies of eliminations from silanes, halodisilanes and germanes in the gas, r²SCAN+rVV10 with zero-point terms was off by 0.18 eV on average (8%), and missed our mark on the changes between like reactions (0.28 eV off, or about 100% of their mean size). On those molecules ωB97M-V (7%) and CCSD(T) (5%) met our marks. The highest step of one atom's removal didn't predict the measured activation energies of eight whole etches of Si and SiO₂, and missed our mark. Three of those, all by halogens or their atoms, had a stage for which no path to a stable product was found, and the other five were off by 0.8 eV on average (about 80%). These checks, and any counts of repeated searches, are from calculations in our DFT code, another code. The quickest 26 of 28 steps that were searched afresh in both codes had the same sort of outcome, though in one a search found only a part of the path. Their r²SCAN+rVV10 barriers and other energies differed by a mean 0.018 eV (under 2%), and by at most 0.05 eV but for two reaction energies (0.13 and 0.28 eV), whose searches probably found different products. The other 2 weren't compared. RPBE has no dispersion term, so can put a state that dispersion binds, as it does a large adsorbed molecule, far too high. The methods' agreement is therefore also counted without it. A value “on a cluster” is a hybrid's on the slab, corrected to the named method on a cluster that is cut from it, and so isn't independent of that hybrid's."], "members": [{"member": "Ge(100)-(2×1), with one Br on each dimer atom; site 1; (*Ge)₂(*GeBr)GeBr; bond to Br", "note": "Its own record lists a doubt.", "r²SCAN+rVV10": 0.78, "CCSD(T) on a cluster": 0.78, "HSE06-D3(BJ)": 0.88, "rev-vdW-DF2": 0.77, "RPBE": 0.68, "ωB97M-V on a cluster": 0.81}, {"member": "Si(100)-(2×1), with one Br on each dimer atom; site 1; (*Si)₂(*SiBr)SiBr; bond to Br", "r²SCAN+rVV10": 0.4, "HSE06-D3(BJ)": 0.51, "rev-vdW-DF2": 0.42, "RPBE": 0.34, "ωB97M-V on a cluster": 0.43}, {"member": "Si(111), with one Br on each top Si atom; site 1; (*Si)₃SiBr; bond to Br", "r²SCAN+rVV10": 0.38, "CCSD(T) on a cluster": 0.44, "HSE06-D3(BJ)": 0.5, "rev-vdW-DF2": 0.4, "RPBE": 0.28, "ωB97M-V on a cluster": 0.44}], "agreement": {"margin": 0.03, "all methods but CCSD(T) on a cluster and RPBE and ωB97M-V on a cluster": {"on_each_member's_sign": {"agree": 3, "disagree": 0}, "on_each_pair's_order": {"agree": 2, "disagree": 0, "too_close_to_tell": 1}}, "all methods": {"on_each_member's_sign": {"agree": 3, "disagree": 0}, "on_each_pair's_order": {"agree": 2, "disagree": 0, "too_close_to_tell": 1}}, "HSE06-D3(BJ) against r²SCAN+rVV10": {"on_each_member's_sign": {"agree": 3, "disagree": 0}, "on_each_pair's_order": {"agree": 2, "disagree": 0, "too_close_to_tell": 1}, "mean_difference": 0.11, "mean_absolute_difference_as_percent_of_the_mean_size": 21.2, "mean_absolute_difference_in_changes_between_members_as_percent_of_their_mean_size": 5.0}, "rev-vdW-DF2 against r²SCAN+rVV10": {"on_each_member's_sign": {"agree": 3, "disagree": 0}, "on_each_pair's_order": {"agree": 2, "disagree": 0, "too_close_to_tell": 1}, "mean_difference": 0.01, "mean_absolute_difference_as_percent_of_the_mean_size": 3.2, "mean_absolute_difference_in_changes_between_members_as_percent_of_their_mean_size": 7.5}, "RPBE against r²SCAN+rVV10": {"on_each_member's_sign": {"agree": 3, "disagree": 0}, "on_each_pair's_order": {"agree": 2, "disagree": 0, "too_close_to_tell": 1}, "mean_difference": -0.0867, "mean_absolute_difference_as_percent_of_the_mean_size": 16.7, "mean_absolute_difference_in_changes_between_members_as_percent_of_their_mean_size": 10.0}, "ωB97M-V on a cluster against r²SCAN+rVV10": {"on_each_member's_sign": {"agree": 3, "disagree": 0}, "on_each_pair's_order": {"agree": 2, "disagree": 0, "too_close_to_tell": 1}, "mean_difference": 0.04, "mean_absolute_difference_as_percent_of_the_mean_size": 7.7, "mean_absolute_difference_in_changes_between_members_as_percent_of_their_mean_size": 7.5}, "CCSD(T) on a cluster against r²SCAN+rVV10": {"on_each_member's_sign": {"agree": 2, "disagree": 0}, "on_each_pair's_order": {"agree": 1, "disagree": 0}, "mean_difference": 0.03, "mean_absolute_difference_as_percent_of_the_mean_size": 5.2, "mean_absolute_difference_in_changes_between_members_as_percent_of_their_mean_size": 15.0}}}]}